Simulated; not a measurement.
{"formula": "Cd2Mn3O8", "space_group": "C2/m", "property": "electric field gradients and quadrupole couplings", "method": {"name": "r²SCAN+U (U = 1.7 eV on Mn)", "program": "dft", "known_error": "In our tests on 74 crystals, none a known magnet or with a U, 83 quadrupole couplings lay typically 10% from the measured ones, but small ones can be far off, and in four salts with nearly degenerate d orbitals Fe's Mössbauer splittings were mostly 1.6 to 3 times too large."}, "notes": ["The gradients are for atoms at rest. Vzz is the tensor's principal value of largest size. A coupling is the size of eQVzz/h, for the isotope's tabulated quadrupole moment Q (Stone, IAEA, INDC(NDS)-0833, 2021). A site's number counts its element's sites in the structure's order.", "The gradients are those of the magnetic state, whose order, uneven filling of the orbitals or slight distortion can give a site a gradient or an asymmetry that the structure's symmetry forbids. Where it makes a site's atoms differ, the largest is given. An NQR line leaves out the hyperfine field of that order, which would split it.", "The remaining notes are on the crystal's structure and ground state.", "In our tests on oxides, the gap in r²SCAN with a U missed measured ones by 0.5 eV on average, and was about as often too wide as too narrow.", "r²SCAN+U can choose the wrong magnetic order, or give one to a crystal that really has none."], "caution": "Some of these results are doubtful; see the notes after them.", "structure": {"cell": {"a": 10.789, "b": 5.817, "c": 4.944, "beta": 109.08}, "sites": [["Cd", "4i", 0.2789, 0, 0.8394], ["Mn", "2a", 0, 0, 0], ["Mn", "4h", 0, 0.2585, 0.5], ["O", "4i", 0.0973, 0, 0.4013], ["O", "4i", 0.3966, 0, 0.5483], ["O", "8j", 0.1027, 0.2225, 0.8891]], "relaxed_in": "r²SCAN+U (U = 1.7 eV on Mn)", "starting_structure": "a measured one from the Crystallography Open Database"}, "values": {"sites": {"Cd": {"Vzz_1e21_V_per_m2": -5.98, "asymmetry": 0.12}, "Mn1": {"Vzz_1e21_V_per_m2": 3.53, "asymmetry": 0.44, "Vzz_axis": "at 82° to its shortest bond (to O)", "isotope": "55Mn", "quadrupole_coupling_size_MHz": 28.1, "highest_NQR_line_MHz": 8.15}, "Mn2": {"Vzz_1e21_V_per_m2": 3.12, "asymmetry": 0.86, "Vzz_axis": "at 49° to its shortest bond (to O)", "isotope": "55Mn", "quadrupole_coupling_size_MHz": 24.9, "highest_NQR_line_MHz": 6.73}, "O1": {"Vzz_1e21_V_per_m2": -2.93, "asymmetry": 0.28, "isotope": "17O", "quadrupole_coupling_size_MHz": 1.81, "highest_NQR_line_MHz": 0.536}, "O2": {"Vzz_1e21_V_per_m2": -9.63, "asymmetry": 0.09, "isotope": "17O", "quadrupole_coupling_size_MHz": 5.96, "highest_NQR_line_MHz": 1.78}, "O3": {"Vzz_1e21_V_per_m2": -6.77, "asymmetry": 0.05, "isotope": "17O", "quadrupole_coupling_size_MHz": 4.19, "highest_NQR_line_MHz": 1.26}}}, "ground_state": {"method": "r²SCAN+U", "program": "dft", "energy_above_hull_meV_per_atom": 0, "magnetic_order": "ferromagnetic", "kind_of_order_is_decided_in_this_method": false}, "notes_on_the_results": {"notes": ["By Löwdin's projections, Mn1's d orbitals hold 4.96 electrons, and dxy + dx²−y² − (dxz + dyz)/2 − dz² is +0.04, with z along the axis of Vzz; Mn2's d orbitals hold 4.97 electrons, and dxy + dx²−y² − (dxz + dyz)/2 − dz² is +0.01, with z along the axis of Vzz. These counts move charge from anions to cations, so they compare only between sites with like neighbours, and to about 0.03 electron. A positive imbalance makes Vzz more positive, but uneven p orbitals, which aren't counted, often outweigh it.", "Where the asymmetry is near 1, Vzz's sign and axis say little.", "The remaining notes are on the crystal's structure and ground state.", "The magnetic order is undecided, since the lowest states are too close to rank with confidence.", "The gap depends on the order: in r²SCAN+U and on the same k-points, another state, with opposed spins and no net moment, has a gap that is 0.27 eV wider."]}, "run_times": {"this_property": ["r²SCAN+U single point with electric field gradients (13 atoms, 288 k-points, spin-polarised): 24 s on 16 vCPUs (AMD EPYC).", "r²SCAN+U single point (13 atoms, 288 k-points, spin-polarised): 26 s on 16 vCPUs (AMD EPYC).", "Together these used 13 vCPU-minutes."]}}